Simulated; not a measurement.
{"formula": "Mo2Rh3Ir3", "space_group": "Amm2", "property": "orbital make-up of the electronic states", "method": {"name": "r²SCAN, with Löwdin's projections of the states", "program": "our DFT code", "known_error": "In our tests on 61 crystals, our DFT code and VASP agreed within 0.05 eV on a centre and 1 point on a share nine times in ten, but another choice of orbitals often changes a share by 10 to 60% of itself, and typically moves a centre by 0.1 eV, or by 0.3 for an early metal's d and 0.7 for a metal's p."}, "notes": ["Our DFT code projects the states on free atoms' orbitals, made orthogonal by Löwdin's method, and our own script averages over energy, so counts and shares are approximate.", "A shell's centre is the mean energy of the middle 80% of its filled states, over all its element's atoms, and its marks are the means around their 10% and 90% points. Its count includes its share of the bonds, so a formally empty shell has one too.", "Energies are from the Fermi level, and states are counted down to −12 eV, or −17 for Mo 4d. A shell may have gaps between its marks, so its centre is a mean and needn't be a level. Weight in a distant band can pull a mark far out, and the centre too.", "Densities of states are of both spins, and are converged to about 5%, except beside narrow peaks and in dips. Those at the Fermi level are averaged over about 0.1 eV, so beside a steep edge they take in its tail.", "The rest of the states lies in shells that aren't named, such as most elements' outer s, or in no orbital, as between the atoms. Most metals' empty p shells aren't projected on, so their neighbours' counts and shares take in part of that weight.", "These states are calculated without spin–orbit coupling, which would split Ir 5d."], "values": {"filled_shells": {"Mo 4d": {"electrons_per_atom": 5.1, "centre_eV": -3.56, "lower_mark_eV": -6.4, "upper_mark_eV": -1.1}, "Rh 4d": {"electrons_per_atom": 8.2, "centre_eV": -3.49, "lower_mark_eV": -6.0, "upper_mark_eV": -1.2}, "Ir 5d": {"electrons_per_atom": 7.8, "centre_eV": -4.01, "lower_mark_eV": -6.5, "upper_mark_eV": -1.3}}, "states_at_the_fermi_level_per_eV_per_atom": 0.67, "mean_states_per_eV_per_atom_in_ranges_from_the_fermi_level": {"−1.5 to 0 eV": 0.71, "−0.3 to 0 eV": 0.58, "0 to 0.3 eV": 0.75, "0 to 1.5 eV": 1.07}, "shares_at_the_fermi_level_percent": {"Rh 4d": 39, "Ir 5d": 29, "Mo 4d": 26, "the rest": 6}, "states_at_the_fermi_level_per_eV_per_atom_of_its_element": {"Mo 4d": 0.69, "Rh 4d": 0.7, "Ir 5d": 0.52}}, "structure": {"cell": {"a": 4.365, "b": 5.48, "c": 9.491}, "sites": [["Mo", "2a", 0, 0, 0], ["Mo", "2b", 0.5, 0, 0.3331], ["Rh", "2a", 0, 0, 0.4987], ["Rh", "4e", 0.5, 0.2497, 0.0818], ["Ir", "2b", 0.5, 0, 0.8314], ["Ir", "4d", 0, 0.249, 0.7485]], "relaxed_in": "r²SCAN", "starting_structure": "a calculated one from the Open Quantum Materials Database"}, "ground_state": {"method": "r²SCAN", "program": "our DFT code", "energy_above_hull_meV_per_atom": 0, "magnetic_order": "none"}, "notes_on_the_results": {"notes": ["Within 1.5 eV of the Fermi level the density of states, per eV and atom and averaged over about 0.1 eV, is highest (1.51) at the lower end of that range. Within 1.5 eV of the Fermi level it is lowest (0.46) at −0.70 eV."]}, "run_times": {"this_property": ["Our DFT code, r²SCAN single point with density of states (8 atoms, 8×8×8 k-mesh, 2,940-point k-mesh for the density of states): 46 s on 16 vCPUs (AMD EPYC)."]}}